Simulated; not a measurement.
{"formula": "Ta6W5Ge", "space_group": "Immm", "property": "relaxed structure and formation energy", "method": {"name": "r²SCAN", "program": "dft", "known_error": "On alloys and other crystals with few anions or none in our tests, it missed measured formation enthalpies by 0.05 eV per atom and volumes by 1.5% on average. Its competing phases and elements may have used any of our builds. Put on one zero, their energies agreed within 0.13 meV per atom in nine of ten, but about one magnetic run in fifty ended in another state."}, "notes": ["A learned potential took the relaxation's first steps, and DFT finished it. No distortion of lower symmetry was looked for, except any that an order of spins or orbitals brings, so the crystal may be unstable against one.", "The values with spin–orbit coupling rest on a further run, with no atom moved. All the others leave it out.", "The hull is built from a list of measured and predicted phases of these elements, in the same method. Most of those were relaxed by a learned potential and then loosely by DFT, which in a few left the potential's cell as it was.", "In our tests the cohesive energies of 22 transition metals missed by 0.4 eV per atom on average, and a compound carries its elements' errors in proportion.", "The states at the Fermi level are averaged over about 0.1 eV.", "A label such as Ta1 counts that element's sites, in the structure's order.", "The formation energy is relative to bcc Ta, bcc W and diamond Ge.", "Our list of phases has no other structure of this formula, so none was compared."], "values": {"formation_energy_eV_per_atom": -0.101, "energy_above_hull_meV_per_atom": 87, "cohesive_energy_eV_per_atom": 7.72, "band_gap_eV": 0.0, "states_at_fermi_level_per_eV_per_atom": 0.54, "unenhanced_sommerfeld_coefficient_mJ_per_K2_per_mol_of_atoms": 1.28, "density_g_per_cm3": 17.13, "volume_Å3_per_atom": 16.78, "magnetic_order": "none", "formation_energy_with_spin_orbit_eV_per_atom": -0.103, "band_gap_with_spin_orbit_eV": 0.0, "states_at_fermi_level_with_spin_orbit_per_eV_per_atom": 0.55, "dimensions_of_bonding": 3, "is_polar": false, "nearest_neighbours_Å": {"Ta–W": 2.77, "Ta–Ge": 2.81}, "neighbours": {"Ta1": "6 W (4 at 2.77 and 2 at 2.78 Å), 2 Ge at 2.82 Å and 6 Ta (1 at 3.14, 4 at 3.24 and 1 at 3.31 Å)", "Ta2": "7 W at 2.78 to 2.83 Å, 1 Ge at 2.81 Å and 6 Ta (2 at 3.20, 1 at 3.21 and 3 at 3.24 Å)", "W1": "8 Ta (4 at 2.77 and 4 at 2.80 Å), 2 Ge at 3.23 Å and 4 W at 3.24 Å", "W2": "8 Ta (4 at 2.78 and 4 at 2.79 Å) and 6 W (2 at 3.23, 2 at 3.24 and 2 at 3.26 Å)", "W3": "8 Ta (2 at 2.77, 4 at 2.80 and 2 at 2.83 Å), 2 Ge at 3.18 Å and 4 W (2 at 3.23 and 2 at 3.26 Å)", "Ge": "8 Ta (4 at 2.81 and 4 at 2.82 Å) and 6 W (4 at 3.18 and 2 at 3.23 Å)"}, "lowest_mixture_of_other_formulas": [{"formula": "Ta2W3", "space_group": "I4/mmm", "share_of_atoms": 0.417, "formation_energy_eV_per_atom": -0.117, "structure_is_from": "our own calculations"}, {"formula": "Ta3Ge", "space_group": "P4_2/n", "share_of_atoms": 0.333, "formation_energy_eV_per_atom": -0.329, "structure_is_from": "the Materials Project"}, {"formula": "TaW2", "space_group": "I4/mmm", "share_of_atoms": 0.25, "formation_energy_eV_per_atom": -0.119, "structure_is_from": "OQMD"}], "energy_above_that_mixture_meV_per_atom": 87}, "structure": {"cell": {"a": 4.558, "b": 6.452, "c": 13.693}, "sites": [["Ta", "4g", 0, 0.2436, 0], ["Ta", "8l", 0, 0.2514, 0.3323], ["W", "2b", 0, 0.5, 0.5], ["W", "4i", 0, 0, 0.1678], ["W", "4j", 0.5, 0, 0.3379], ["Ge", "2c", 0.5, 0.5, 0]], "relaxed_in": "r²SCAN", "before_relaxation": {"source": "a calculated one from the Alexandria database", "space_group": "Immm", "cell": {"a": 4.582, "b": 6.497, "c": 13.767}, "sites": [["Ta", "4g", 0, 0.2435, 0], ["Ta", "8l", 0, 0.2517, 0.3322], ["W", "2b", 0, 0.5, 0.5], ["W", "4i", 0, 0, 0.1681], ["W", "4j", 0.5, 0, 0.3375], ["Ge", "2c", 0.5, 0.5, 0]]}}, "notes_on_the_results": {"notes": ["No lower state came from starting with parallel spins."]}, "run_times": {"relaxation_and_ground_state": ["The learned potential PET-MAD, first guess at the structure, which DFT may not use (12 atoms): 11 s on 4 vCPUs (AMD EPYC).", "r²SCAN single point, 4 runs (12 atoms): from 19 s (160 k-points, light settings) to 37 s (160 k-points, spin-polarised, light settings) on 4 vCPUs (Intel Xeon), summing to 1.9 min.", "r²SCAN single point (12 atoms, 480 k-points): 17 s on 16 vCPUs (Intel Xeon).", "r²SCAN relaxation (12 atoms, 192 k-points, 5 steps): 15 s on 16 vCPUs (Intel Xeon).", "r²SCAN single point with band energies (12 atoms, 240 k-points, bands at 193 k-points): 31 s on 16 vCPUs (Intel Xeon).", "r²SCAN single point with density of states (12 atoms, 135 k-points, 1,080-point k-mesh for the density of states): 13 s on 16 vCPUs (Intel Xeon).", "r²SCAN+SOC single point with density of states (12 atoms, 135 k-points, 1,080-point k-mesh for the density of states): 26 s on 16 vCPUs (AMD EPYC).", "Together these used 35 vCPU-minutes."]}}